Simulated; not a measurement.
{"formula": "C12H12ClCuN5O6", "space_group": "P-1", "property": "magnetic ground state among collinear orders", "method": {"name": "r²SCAN+rVV10", "program": "dft", "known_error": "On insulators without a U in our tests, it told rightly whether a magnet has a net moment or is an antiferromagnet in 124 of 135, missed measured ordered moments by 0.4 μB on average, and gave an order to 9 of 22 that really have none. Its competing phases and elements may have used any of our builds. Put on one zero, their energies agreed within 0.13 meV per atom in nine of ten, but about one magnetic run in fifty ended in another state."}, "notes": ["The moments are spins alone, and a site's is that within a sphere whose radius is about 0.4 of its atom's shortest bond.", "A label such as N1 counts that element's sites, in the structure's order.", "Without a U, the gap in r²SCAN+rVV10 of a compound with moments on an open d shell can be several times too narrow."], "caution": "Some of these results are doubtful; see the notes after them.", "values": {"magnetic_order": "antiferromagnetic", "kind_of_order_is_decided_in_this_method": true, "net_moment_μB_per_formula_unit": 0.0, "site_moments_μB": {"Cu": [0.65, -0.65], "N1": [0.06, -0.06], "N2": [0.06, -0.06], "N3": [0.04, -0.04], "N5": [0.05, -0.05]}, "list_of_orders": [{"order": "spins opposed in all of the Cu–Cu pairs at 4.07 Å, all at 6.76 Å and none at 8.11 Å", "energy_meV_per_magnetic_atom": -20}, {"order": "spins opposed in all of the Cu–Cu pairs at 4.07 Å, none at 6.76 Å and none at 8.11 Å", "energy_meV_per_magnetic_atom": -20}, {"order": "spins opposed in all of the Cu–Cu pairs at 4.07 Å, all at 6.76 Å and half at 8.11 Å", "energy_meV_per_magnetic_atom": -20}, {"order": "the ground state's order (spins opposed in all of the Cu–Cu pairs at 4.07 Å, all at 6.76 Å and all at 8.11 Å)", "energy_meV_per_magnetic_atom": -20}, {"order": "parallel spins", "energy_meV_per_magnetic_atom": 0}]}, "structure": {"cell": {"a": 9.117, "b": 9.819, "c": 9.941, "alpha": 110.06, "beta": 109.04, "gamma": 105.08}, "sites": [["Cu", "2i", 0.2053, 0.2143, 0.1215], ["C", "2i", 0.0097, 0.4476, 0.8197], ["C", "2i", 0.0271, 0.4198, 0.1467], ["C", "2i", 0.1007, 0.7438, 0.9567], ["C", "2i", 0.1241, 0.7023, 0.2866], ["C", "2i", 0.2205, 0.7568, 0.6791], ["C", "2i", 0.2389, 0.6166, 0.6601], ["C", "2i", 0.2885, 0.714, 0.3569], ["C", "2i", 0.3128, 0.9651, 0.0979], ["C", "2i", 0.3149, 0.5754, 0.3174], ["C", "2i", 0.3656, 0.8993, 0.7589], ["C", "2i", 0.4023, 0.6225, 0.7195], ["C", "2i", 0.4754, 0.1046, 0.1874], ["O", "2i", 0.0319, 0.038, 0.3217], ["O", "2i", 0.1431, 0.2446, 0.5872], ["O", "2i", 0.2248, 0.2606, 0.9238], ["O", "2i", 0.2764, 0.2734, 0.4244], ["O", "2i", 0.2954, 0.09, 0.5271], ["O", "2i", 0.5025, 0.6755, 0.131], ["N", "2i", 0.0407, 0.8555, 0.9691], ["N", "2i", 0.1745, 0.9951, 0.058], ["N", "2i", 0.1885, 0.4311, 0.2132], ["N", "2i", 0.2725, 0.8074, 0.037], ["N", "2i", 0.4574, 0.2427, 0.2096], ["H", "2i", 0.1, 0.8084, 0.3159], ["H", "2i", 0.1396, 0.4606, 0.8764], ["H", "2i", 0.0954, 0.7574, 0.634], ["H", "2i", 0.1448, 0.1706, 0.819], ["H", "2i", 0.1307, 0.5027, 0.6024], ["H", "2i", 0.3335, 0.2957, 0.9179], ["H", "2i", 0.3963, 0.8283, 0.4416], ["H", "2i", 0.3565, 0.0118, 0.7792], ["H", "2i", 0.4414, 0.5811, 0.3735], ["H", "2i", 0.4206, 0.516, 0.7115], ["H", "2i", 0.416, 0.7121, 0.088], ["H", "2i", 0.4385, 0.2518, 0.7543], ["Cl", "2i", 0.1859, 0.1613, 0.4652]], "relaxed_in": "r²SCAN+rVV10", "starting_structure": "a measured one from the Crystallography Open Database"}, "ground_state": {"method": "r²SCAN+rVV10", "program": "dft", "energy_above_hull_meV_per_atom": 429}, "notes_on_the_results": {"notes": ["By their coarse meshes of k-points, the list's energies can be several meV off.", "Spins are opposed in all of the Cu–Cu pairs at 4.06 Å. The spins form alternating (010) layers, 3.6 to 4.8 Å apart.", "This is the lowest state found from 17 collinear starts. The list's distances and energies, per Cu, are from rougher runs with fewer k-points, on the structure relaxed from parallel spins. With the two compared states relaxed and with the full k-points, this state lies 21 meV per Cu below parallel spins. The list leaves out further states, from −20 up."]}}